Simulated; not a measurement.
{"formula": "Ca2Ag4InGa3", "space_group": "P-4m2", "property": "orbital make-up of the electronic states", "method": {"name": "r²SCAN, with Löwdin's projections of the states", "program": "our DFT code", "known_error": "In our tests on 61 crystals, our DFT code and VASP agreed within 0.05 eV on a centre and 1 point on a share nine times in ten, but another choice of orbitals often changes a share by 10 to 60% of itself, and typically moves a centre by 0.1 eV, or by 0.3 for an early metal's d and 0.7 for a metal's p."}, "notes": ["Our DFT code projects the states on free atoms' orbitals, made orthogonal by Löwdin's method, and our own script averages over energy, so counts and shares are approximate.", "A shell's centre is the mean energy of the middle 80% of its filled states, over all its element's atoms, and its marks are the means around their 10% and 90% points. Its count includes its share of the bonds, so a formally empty shell has one too.", "Energies are from the Fermi level, and states are counted down to −12 eV, or −17 for In 5s, In 5p, Ga 4s and Ga 4p. A shell may have gaps between its marks, so its centre is a mean and needn't be a level. Weight in a distant band can pull a mark far out, and the centre too.", "Densities of states are of both spins, and are converged to about 5%, except beside narrow peaks and in dips. Those at the Fermi level are averaged over about 0.1 eV, so beside a steep edge they take in its tail.", "The rest of the states lies in shells that aren't named, such as most elements' outer s, or in no orbital, as between the atoms. Most metals' empty p shells aren't projected on, so their neighbours' counts and shares take in part of that weight.", "The empty d shell of Ca is projected on for the shares, and not for the counts.", "The d shell of Ca is wide enough to take in part of the neighbours' states, so its weight at the Fermi level can be too high.", "These states are calculated without spin–orbit coupling, which would split In 5p."], "structure": {"cell": {"a": 4.342, "c": 11.33}, "sites": [["Ca", "2g", 0, 0.5, 0.2405], ["Ag", "1a", 0, 0, 0], ["Ag", "1b", 0.5, 0.5, 0], ["Ag", "2g", 0, 0.5, 0.6486], ["In", "1c", 0.5, 0.5, 0.5], ["Ga", "1d", 0, 0, 0.5], ["Ga", "2g", 0, 0.5, 0.8708]], "relaxed_in": "r²SCAN", "starting_structure": "a calculated one from the Alexandria database"}, "values": {"filled_shells": {"Ag 4d": {"electrons_per_atom": 9.7, "centre_eV": -5.32, "lower_mark_eV": -6.1, "upper_mark_eV": -4.4}, "In 5s": {"electrons_per_atom": 1.3, "centre_eV": -5.65, "lower_mark_eV": -8.7, "upper_mark_eV": -1.5}, "In 5p": {"electrons_per_atom": 2.4, "centre_eV": -2.93, "lower_mark_eV": -7.2, "upper_mark_eV": -0.4}, "Ga 4s": {"electrons_per_atom": 1.5, "centre_eV": -6.33, "lower_mark_eV": -8.4, "upper_mark_eV": -1.8}, "Ga 4p": {"electrons_per_atom": 2.7, "centre_eV": -2.46, "lower_mark_eV": -6.0, "upper_mark_eV": -0.3}}, "states_at_the_fermi_level_per_eV_per_atom": 0.45, "mean_states_per_eV_per_atom_in_ranges_from_the_fermi_level": {"−1.5 to 0 eV": 0.41, "−0.3 to 0 eV": 0.45, "0 to 0.3 eV": 0.45, "0 to 1.5 eV": 0.38}, "shares_at_the_fermi_level_percent": {"Ga 4p": 47, "Ca 3d": 20, "In 5p": 10, "Ag 4d": 7, "Ga 4s": 4, "In 5s": 1, "the rest": 11}, "states_at_the_fermi_level_per_eV_per_atom_of_its_element": {"Ca 3d": 0.46, "Ag 4d": 0.074, "In 5s": 0.065, "In 5p": 0.44, "Ga 4s": 0.054, "Ga 4p": 0.71}}, "ground_state": {"method": "r²SCAN", "program": "our DFT code", "energy_above_hull_meV_per_atom": 74, "magnetic_order": "none"}, "notes_on_the_results": {"notes": ["Within 1.5 eV of the Fermi level the density of states, per eV and atom and averaged over about 0.1 eV, is highest (0.50) at −0.40 eV. Within 1.5 eV of the Fermi level it is lowest (0.30) at +1.30 eV."]}, "run_times": {"this_property": ["Our DFT code, r²SCAN single point with density of states, 2 runs (10 atoms, 256 k-points, 1,350-point k-mesh for the density of states): 25 to 31 s each on 16 vCPUs (AMD EPYC).", "Of these, the runs added for the analysis of the shells (methods run: r²SCAN) used 6.7 vCPU-minutes.", "Of these, the runs added for the analysis of the Fermi level (methods run: r²SCAN) used 8.3 vCPU-minutes.", "A calculation may also rest on runs that weren't added for it."]}}